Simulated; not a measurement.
{"formula": "Zr4SiC2Sb", "space_group": "P-6m2", "property": "Mössbauer parameters", "of": {"nucleus": "121Sb"}, "method": {"name": "r²SCAN", "program": "dft", "known_error": "In our tests its isomer shifts missed 16 measured ones by 0.5 mm/s on average, and its quadrupole couplings missed 83 measured ones of various elements, three of them Sb's, by 10% in the median."}, "notes": ["The parameters are for atoms at rest. Velocities are for the γ ray of 37.13 keV. The coupling is eQVzz, for the ground level's tabulated quadrupole moment Q of −543 mb (Stone, IAEA, INDC(NDS)-0833, 2021).", "The isomer shift is against InSb, from the density at the nucleus by a straight line that is fitted to the measured shifts of 16 sites. In our tests that line put InSb itself at +0.47 mm/s, and not at zero. How well it ranks similar crystals hasn't been tested.", "Spin–orbit coupling is left out, which can move the gradients at and beside Sb. In our tests it moved some heavy elements' by next to nothing, and Bi's in Bi₂Se₃ by over half."], "structure": {"cell": {"a": 3.384, "c": 13.777}, "sites": [["Zr", "2g", 0, 0, 0.3332], ["Zr", "2h", "1/3", "2/3", 0.1498], ["Si", "1a", 0, 0, 0], ["C", "2i", "2/3", "1/3", 0.2424], ["Sb", "1d", "1/3", "2/3", 0.5]], "relaxed_in": "r²SCAN", "starting_structure": "a calculated one from the Open Quantum Materials Database"}, "values": {"sites": {"Sb": {"isomer_shift_mm_per_s": 0.21, "quadrupole_coupling_mm_per_s": 10.35, "Vzz_1e21_V_per_m2": -23.6, "asymmetry": 0, "Vzz_axis": "along c"}}}, "ground_state": {"method": "r²SCAN", "program": "dft", "energy_above_hull_meV_per_atom": 102, "magnetic_order": "none"}, "notes_on_the_results": {"notes": ["By Löwdin's projections, Sb's valence shell holds 1.59 s and 3.56 p electrons, of which the p orbital along the axis of Vzz holds 1.34 electrons, and the two across it 1.11 each on average. These counts move charge from anions to cations, so they compare only between sites with like neighbours, and to about 0.03 electron. In our tests such counts followed large changes of a gradient, but not always those of about 10%. In a few test crystals an s electron was worth about −19 mm/s of shift, and a p electron +1."]}, "run_times": {"this_property": ["r²SCAN single point with electric field gradients (8 atoms, 3,456 k-points): 14 s on 16 vCPUs (AMD EPYC).", "r²SCAN single point with electric field gradients (8 atoms, 1,805 k-points): 21 s on 4 vCPUs (Intel Xeon).", "r²SCAN single point (8 atoms, 900 k-points): 23 s on 4 vCPUs (Intel Xeon).", "Together these used 6.7 vCPU-minutes."]}}